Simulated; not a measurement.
{"formula": "Mg5Ga2", "space_group": "Ibam", "property": "pair of antisites", "of": {"defect": "Ga and Mg on each other's sites", "charge": 0}, "method": {"name": "r²SCAN supercell, relaxed in a fixed cell", "program": "dft", "known_error": "It wasn't checked against measurement; in our tests larger cells changed it by up to 0.52 eV, and may change it by more where the two atoms aren't neighbours or leave their sites."}, "notes": ["Two nearby atoms of unlike elements, from among Ga and Mg, were exchanged in a supercell of 70 atoms that repeats every 11.8 Å, and all atoms were relaxed in the fixed cell.", "An element's sites are numbered in the order in which the structure lists them."], "values": {"energy_to_exchange_two_nearby_atoms_eV": 1.11}, "structure": {"cell": {"a": 6.926, "b": 13.586, "c": 5.996}, "sites": [["Mg", "4a", 0, 0, 0.25], ["Mg", "8g", 0, 0.2324, 0.25], ["Mg", "8j", 0.1547, 0.416, 0], ["Ga", "8j", 0.2363, 0.6222, 0]], "relaxed_in": "r²SCAN", "starting_structure": "a measured one from the Crystallography Open Database"}, "ground_state": {"method": "r²SCAN", "program": "dft", "energy_above_hull_meV_per_atom": 0, "magnetic_order": "none"}, "notes_on_the_results": {"notes": ["The cheapest pair is Ga–Mg2 (2.80 Å), whose exchange takes 1.11 eV.", "The mean distance to the atoms that were nearest to each site goes from 2.87 to 2.99 Å with Mg on Ga's site (7 Mg and 1 Ga, which end at 2.78 to 3.15 Å) and from 2.97 to 2.93 Å with Ga on Mg2's site (5 Mg and 3 Ga, which end at 2.64 to 3.31 Å). Those atoms are each site's nearest before the swap, and needn't be so afterwards.", "A learned potential (PET-OMat) gave DFT its first guesses, and found no other low minimum by pushing the atoms around this pair, leaving aside any in which it goes back. Also relaxed: Ga–Mg3 (2.76 Å), 0.02 eV higher; Ga–Mg1 (2.89 Å), 0.05 eV higher; Ga–Mg3 (2.86 Å), 0.09 eV higher; Ga–Mg2 (2.97 Å), 0.14 eV higher; Ga–Mg3 (3.09 Å), 0.17 eV higher. Part of that comparison is only on the relaxation's coarser k-points."]}, "run_times": {"this_property": ["The learned potential PET-OMat, relaxations of a supercell with an antisite pair (70 atoms, 6 defect positions): 48 s on 16 vCPUs (AMD EPYC).", "r²SCAN relaxation in a fixed cell, 7 runs (70 atoms, 16 k-points, 4 steps): 54 to 71 s each on 16 vCPUs (AMD EPYC), summing to 7.2 min.", "r²SCAN single point, 6 runs: from 22 s (14 atoms, 540 k-points) to 3.3 min (70 atoms, 108 k-points) on 16 vCPUs (AMD EPYC), summing to 16 min.", "r²SCAN single point (14 atoms, 80 k-points): 15 s on 4 vCPUs (AMD EPYC).", "Together these used 6.4 vCPU-hours.", "Its runs, timed or not, include those on the perfect crystal."]}}